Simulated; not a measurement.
{"title": "The residual resistivity of TaSi2 (C40) with vacancies on sites of Si, 5.8 for each 100 of all its sites, which is 9% of its Si sites", "composition, at.%": {"Ta": 35.4, "Si": 64.6}, "the perfect crystal": "TaSi2 (C40), P6_222 (180)", "series": ["The residual resistivity of TaSi2 (C40) with vacancies on sites of Si", "The residual resistivity of TaSi2 (C40) with defects, about 6 for each 100 of all the crystal's sites", "The residual resistivity of silicides with vacancies on sites of Si, about 6 for each 100 of all the crystal's sites"], "method": "The Kubo–Greenwood formula, summed by our own script on the levels and velocities of plane-wave PAW DFT in VASP 6.6.1, in r²SCAN, PBEsol and LDA, all on structures that PBEsol relaxed at 400 eV on 2×2×2 k-points. Each method has one self-consistent run on each cell, on 8 other inequivalent k-points, at 400 eV, with a Gaussian smearing of 0.1 eV and the PBE PAW datasets Si and Ta. The runs have no spin, and no moments were tried. A periodic cell conducts perfectly by itself, so each one's conductivity, as a mean over directions, was summed with an added scattering rate η of 0.1 to 0.5 eV (a Lorentzian's half width), and fitted to 1/(ρ + aη) + cη. The result is the cells' mean ρ, and the extrapolation is our own. The atoms are at rest, so it leaves out phonons, as well as grain boundaries, surfaces, spin–orbit coupling and localisation beyond the cell.", "structures found by": "Three supercells of different shapes each had 63 Ta and 126 Si sites. In each, 11 random Si atoms were taken out. Each cell was shaken and relaxed on the learned potential PET-MAD, and PBEsol then relaxed its atoms and its cell. The disorder is frozen in, and wasn't annealed. We didn't calculate whether the crystal would hold so much, or would hold it in this form, so a real film may instead have other defects, clusters or a second phase.", "our tests": "We compared about 680 of our results with about 3 defects for each 100 sites, in PBEsol, with the dilute limit by another method and program, which they needn't match exactly. In hosts with ample carriers, about 530 defects with no spin gave a median of 0.99 times that limit, with four fifths between 0.78 and 1.22 times, and all between 0.3 and 2.5. Another 70 weak scatterers, whose limit is under 5 µΩ·cm, gave 0.8 to 2.3 times, and 34 that were run with spin 0.2 to 1.9. In semimetals and other hosts with few carriers, 46 gave 0.1 to 3.3 times. That leaves out the cases that we call unresolved and ten whose guests lay in another place, and no larger amount was compared. The functionals share these errors, so their spread is no bound on them.", "lab check": "This method narrowly passed its lab check on crystals. r²SCAN (or PBEsol, for three with moments) was off by a factor of 1.32 on average, where our limit for passing is 1.35, against the measured residual resistivities of 21 crystals with 2 to 26% of vacancies or solutes. It gave 0.6 to 1.3 times the measured value, but 3.5 times for one nitride whose perfect crystal is unstable. It put in the right order all ten pairs that differ only in amount, and whose measured values differ by over 20%. None had interstitials or exchanged atoms, and none was of NiAl, TiN, Ru, Mo, Rh or Ir.", "results": {"r²SCAN": {"the residual resistivity, in µΩ·cm": 168, "the same from each cell alone, µΩ·cm": [168, 162, 175], "the same from η of 0.2 to 0.6 eV, µΩ·cm": 172, "the same for the perfect crystal, which should give zero, µΩ·cm": 5.6, "states at the Fermi level, per eV and atom": 0.31, "the perfect crystal's states there": 0.34}, "PBEsol": {"the residual resistivity, in µΩ·cm": 164, "the same from each cell alone, µΩ·cm": [165, 156, 170], "the same from η of 0.2 to 0.6 eV, µΩ·cm": 168, "the same for the perfect crystal, which should give zero, µΩ·cm": 6.5, "states at the Fermi level, per eV and atom": 0.34, "the perfect crystal's states there": 0.38}, "LDA": {"the residual resistivity, in µΩ·cm": 165, "the same from each cell alone, µΩ·cm": [167, 157, 170], "the same from η of 0.2 to 0.6 eV, µΩ·cm": 168, "the same for the perfect crystal, which should give zero, µΩ·cm": 6.4, "states at the Fermi level, per eV and atom": 0.34, "the perfect crystal's states there": 0.37}}, "the methods' range, as % of their mean": 2, "the resistivity over the number of defects for each 100 of all the sites, µΩ·cm": {"r²SCAN": 29, "PBEsol": 28, "LDA": 28}, "each element's rough share of the states at the Fermi level within the atoms' spheres, in r²SCAN, %": {"Ta": 84, "Si": 16}, "the relaxed cells, in PBEsol": {"density, g/cm³": 9.06, "the perfect crystal's density, g/cm³": 9.16, "swelling over the perfect crystal with as many sites, % by volume (unsure by 0.5 points or more)": -1.0, "the largest principal strain of any cell against the perfect crystal, at equal volumes, % (unsure by up to 2 points)": 0.4, "rms move of the atoms from their sites, Å": 0.06, "shortest and typical distance from an atom of the first element to the nearest of the second, Å": {"Ta–Ta": [3.1, 3.18], "Ta–Si": [2.54, 2.58], "Si–Si": [2.45, 2.54]}}, "the first cell": {"vectors, Å": [[-11.848, 4.097, -0.035], [2.343, 4.128, -13.108], [-7.135, -12.311, -6.55]], "atoms, Å": [["Si", -9.55, -1.22, -16.34], ["Si", -13.02, -0.63, -14.24], ["Si", -12.97, -4.76, -5.52], ["Si", -11.91, -2.82, -16.44], ["Si", -8.3, -3.41, -14.2], ["Si", -13.02, -7.59, -5.48], ["Si", -7.16, -5.37, -9.83], ["Si", -8.31, -4.72, -12.02], ["Si", -9.56, -6.83, -9.79], ["Si", -5.89, -7.55, -7.64], ["Si", -8.39, -7.52, -12.0], ["Si", -4.79, -1.24, -16.4], ["Si", -8.47, -0.62, -14.19], ["Si", -8.31, -4.77, -5.49], ["Si", -7.19, -2.81, -16.43], ["Si", -3.53, -3.45, -14.21], ["Si", -8.41, -7.57, -5.46], ["Si", -13.11, -0.66, -7.7], ["Si", -11.83, -2.72, -9.86], ["Si", -8.42, -3.46, -7.62], ["Si", -10.73, -3.33, -12.0], ["Si", -10.76, 3.33, -14.25], ["Si", -10.61, -0.69, -5.44], ["Si", -11.75, -2.73, -3.4], ["Si", -6.02, 0.74, -14.2], ["Si", -10.68, -3.44, -5.51], ["Si", -14.26, -1.3, -9.88], ["Si", -6.01, -4.75, -7.65], ["Si", -3.57, -4.75, -12.03], ["Si", -4.76, -6.88, -9.86], ["Si", -12.92, -3.49, -7.7], ["Si", -15.49, -3.49, -12.12], ["Si", -14.22, -1.36, -3.3], ["Si", -3.66, -0.63, -14.21], ["Si", -3.52, -4.74, -5.46], ["Si", -2.42, -2.77, -16.4], ["Si", -15.46, -3.45, -5.51], ["Si", -4.8, -1.3, -9.86], ["Si", -8.39, -0.68, -7.67], ["Si", -6.0, -0.57, -12.06], ["Si", -7.26, -2.73, -9.79], ["Si", -3.53, -3.44, -7.66], ["Si", -6.06, -3.39, -12.01], ["Si", -4.75, -1.32, -3.27], ["Si", -6.05, 3.46, -14.24], ["Si", -5.89, -0.65, -5.46], ["Si", -7.25, -2.7, -3.23], ["Si", -1.13, 0.68, -14.22], ["Si", -6.03, -3.44, -5.44], ["Si", -7.15, 2.74, -9.87], ["Si", -10.73, 3.45, -7.69], ["Si", -8.23, 3.33, -12.03], ["Si", -9.51, 1.27, -9.85], ["Si", -5.93, 0.65, -7.66], ["Si", -7.13, 2.8, -3.3], ["Si", -10.66, 3.38, -1.14], ["Si", -8.25, 3.48, -5.51], ["Si", -9.59, 1.41, -3.28], ["Si", -5.87, 0.64, -1.09], ["Si", -8.39, 0.63, -5.43], ["Si", -11.84, 2.77, -9.89], ["Si", -3.63, -0.66, -7.66], ["Si", -1.14, -0.66, -12.02], ["Si", -2.37, -2.81, -9.88], ["Si", -10.63, 0.62, -7.69], ["Si", -12.96, 0.61, -12.11], ["Si", -3.59, -0.63, -1.06], ["Si", -1.12, -0.7, -5.4], ["Si", -2.26, -2.71, -3.29], ["Si", -8.28, 4.75, -14.28], ["Si", -13.04, 0.68, -5.49], ["Si", -2.37, 2.82, -9.83], ["Si", -6.01, 3.45, -7.67], ["Si", -3.49, 3.48, -12.01], ["Si", -4.77, 1.3, -9.83], ["Si", -1.14, 0.64, -7.63], ["Si", -3.62, 0.66, -12.01], ["Si", -9.51, -9.5, -9.82], ["Si", -13.08, -8.87, -7.61], ["Si", -10.66, -8.85, -12.02], ["Si", -4.75, 1.32, -3.27], ["Si", -1.09, 0.6, -1.12], ["Si", -3.61, 0.66, -5.47], ["Si", -11.97, -5.38, -16.45], ["Si", -7.12, 5.53, -9.86], ["Si", -10.64, -7.54, -14.22], ["Si", -5.99, 4.85, -12.03], ["Si", -11.87, -5.38, -9.81], ["Si", -15.47, -4.77, -7.69], ["Si", -13.06, -4.77, -12.04], ["Si", -14.28, -6.87, -9.83], ["Si", -10.66, -7.48, -7.63], ["Si", -13.13, -7.54, -12.01], ["Si", -9.44, 6.91, -9.83], ["Si", -8.36, -8.84, -14.18], ["Si", 1.26, 3.46, -11.94], ["Si", 0.01, 1.32, -9.85], ["Si", -8.26, 4.89, -7.71], ["Si", -10.72, 4.69, -12.07], ["Si", -16.63, -5.4, -9.87], ["Si", -8.4, -8.87, -7.59], ["Si", -5.9, -8.82, -12.07], ["Si", -7.15, -11.05, -9.83], ["Si", -15.38, -7.61, -7.61], ["Si", -10.75, 4.73, -5.47], ["Si", -14.31, -1.3, -16.43], ["Si", -5.98, -4.78, -14.24], ["Si", -5.92, -8.92, -5.44], ["Si", -13.12, -3.51, -14.21], ["Si", -15.34, -3.52, -18.69], ["Si", -7.07, -5.47, -16.37], ["Si", -10.77, -4.73, -14.24], ["Si", -9.5, -6.81, -16.4], ["Si", -5.8, -7.54, -14.23], ["Si", -1.23, 4.9, -12.0], ["Ta", -15.4, -6.11, -5.49], ["Ta", -10.73, -2.08, -14.24], ["Ta", -9.51, -4.06, -16.39], ["Ta", -10.72, -6.14, -12.03], ["Ta", -8.27, -6.18, -7.65], ["Ta", -7.16, -8.19, -9.82], ["Ta", -10.72, -6.12, -5.44], ["Ta", -5.99, -2.02, -14.23], ["Ta", -4.78, -4.02, -16.4], ["Ta", -13.11, -2.07, -12.06], ["Ta", -10.69, -2.0, -7.68], ["Ta", -9.54, -4.09, -9.84], ["Ta", -13.06, -2.04, -5.53], ["Ta", -8.35, 2.09, -14.27], ["Ta", -7.16, -0.03, -16.37], ["Ta", -5.98, -6.12, -12.01], ["Ta", -15.43, -2.05, -7.69], ["Ta", -14.27, -4.07, -9.86], ["Ta", -5.96, -6.16, -5.47], ["Ta", -1.27, -2.01, -14.21], ["Ta", -11.89, 0.02, -16.45], ["Ta", -8.36, -2.02, -12.02], ["Ta", -5.96, -2.05, -7.64], ["Ta", -4.79, -4.07, -9.84], ["Ta", -8.3, -2.03, -5.46], ["Ta", -3.59, 2.07, -14.19], ["Ta", -4.75, -4.09, -3.27], ["Ta", -10.64, 2.01, -12.06], ["Ta", -8.32, 2.06, -7.65], ["Ta", -7.14, -0.02, -9.83], ["Ta", -10.66, 2.07, -5.52], ["Ta", -8.26, 2.03, -1.13], ["Ta", -7.1, 0.04, -3.27], ["Ta", -3.58, -2.04, -12.03], ["Ta", -13.05, 2.04, -7.71], ["Ta", -11.88, -0.01, -9.86], ["Ta", -3.58, -2.06, -5.47], ["Ta", -10.67, 6.15, -14.18], ["Ta", -11.88, -0.04, -3.29], ["Ta", -5.87, 2.11, -12.01], ["Ta", -3.57, 2.05, -7.66], ["Ta", -2.38, -0.01, -9.84], ["Ta", -5.94, 2.05, -5.48], ["Ta", -10.66, -10.25, -7.65], ["Ta", -2.41, 0.03, -3.27], ["Ta", -8.36, 6.08, -12.06], ["Ta", -13.02, -6.19, -14.21], ["Ta", -4.76, 4.11, -9.85], ["Ta", -15.47, -6.16, -12.03], ["Ta", -13.09, -6.18, -7.66], ["Ta", -11.89, -8.19, -9.84], ["Ta", -1.18, 2.07, -12.02], ["Ta", 1.14, 2.03, -7.65], ["Ta", -9.49, 4.09, -9.88], ["Ta", -1.2, 2.06, -5.46], ["Ta", -5.95, -10.25, -7.67], ["Ta", -9.45, 4.14, -3.32], ["Ta", -5.9, -6.21, -18.56], ["Ta", -15.4, -2.03, -14.23], ["Ta", -14.28, -4.06, -16.4], ["Ta", -10.72, -6.16, -18.57], ["Ta", -8.32, -6.14, -14.18], ["Ta", -7.17, -8.21, -16.37]]}, "run_times": ["relaxations with the learned potential PET-MAD, and not DFT, 4 runs (178 to 189 atoms): 18 to 24 s each on 4 vCPUs (AMD EPYC, Intel Xeon).", "PBEsol relaxation, in VASP, 4 runs (178 to 189 atoms): 572 to 1,287 s each on 32 vCPUs (AMD EPYC).", "r²SCAN single point with optical matrix elements, in VASP, 6 runs (178 to 189 atoms): 1,107 to 1,409 s each on 32 vCPUs (AMD EPYC, Intel Xeon).", "PBEsol single point with optical matrix elements, in VASP, 6 runs (178 to 189 atoms): 645 to 1,079 s each on 32 vCPUs (AMD EPYC).", "LDA single point with optical matrix elements, in VASP, 6 runs (178 to 189 atoms): 463 to 1,796 s each on 32 vCPUs (AMD EPYC, Intel Xeon)."]}